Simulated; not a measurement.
{"formula": "CuIBr3", "space_group": "P-1", "property": "refractive index and optical absorption", "method": {"name": "r²SCAN+rVV10 by independent particles, moved to HSE06's gap, without excitons, local fields, phonons or spin–orbit coupling", "program": "dft", "known_error": "We have no test on magnets, and in our tests on 54 other crystals with direct gaps over 1.2 eV, it missed the refractive index measured below the gap by 3% on average."}, "notes": ["Spin–orbit coupling, which is left out, may change the gap and this spectrum.", "HSE06 can hold up moments and open a false gap in a compound of more than divalent copper that is really a metal.", "The onsets share the error of HSE06's gap. In our tests on 44 magnetic insulators of 3d metals, HSE06 missed the measured gap, mostly an edge of absorption, by 0.7 eV on average, and was usually too wide.", "The remaining notes are on the crystal's structure and ground state.", "Without a U, the gap in r²SCAN+rVV10 of a compound with moments on an open d shell can be several times too narrow.", "r²SCAN+rVV10 can choose the wrong magnetic order, or give one to a crystal that really has none."], "caution": "Some of these results are doubtful; see the notes after them.", "values": {"refractive_index_at_long_wavelengths": 2.6, "electronic_permittivity": 7.45, "refractive_index_at_589_nm": 2.03, "refractive_index_at_589_nm_by_polarisation": {"at 28° from a": 2.91, "at 41° from b": 1.39, "nearly perpendicular to the ab plane": 1.86}, "birefringence_at_long_wavelengths": 1.958, "birefringence_at_589_nm": 1.515, "abbe_number": null, "onset_of_direct_absorption_at_1_per_μm_eV": 1.38, "onset_above_band_gap_eV": 0.23, "onset_of_direct_absorption_at_10_per_μm_eV": 1.7, "direct_absorption_at_589_nm_per_μm": 45, "efficiency_of_an_ideal_solar_cell_0.5_μm_thick_by_direct_absorption_percent": 26.0}, "structure": {"cell": {"a": 6.863, "b": 6.754, "c": 7.25, "alpha": 88.33, "beta": 100.15, "gamma": 103.16}, "sites": [["Cu", "2i", 0.2477, 0.497, 0.4903], ["I", "2i", 0.3216, 0.0761, 1.0245], ["Br", "2i", 0.059, 0.7535, 0.4911], ["Br", "2i", 0.1888, 0.403, 0.0358], ["Br", "2i", 0.4523, 0.2531, 0.5457]], "relaxed_in": "r²SCAN+rVV10", "starting_structure": "a calculated one from the Alexandria database"}, "ground_state": {"method": "r²SCAN+rVV10", "program": "dft", "energy_above_hull_meV_per_atom": 70, "magnetic_order": "antiferromagnetic"}, "notes_on_the_results": {"notes": ["Every transition is moved up by 0.84 eV, which makes the least direct gap 1.35 eV, as in HSE06. The band gap in HSE06 is 1.15 eV, and without phonons nothing is absorbed between the two.", "The transition across r²SCAN+rVV10's least direct gap is forbidden or nearly so: its Kane energy 2|p|²/m is under 0.01 eV. The first transition at that point whose mean Kane energy is 1 eV or more lies 0.73 eV higher.", "Some polarisation reaches 1 per μm at 1.37 eV, and at 1.93 eV all of them do, a spread of 0.56 eV. The first polarisation lies at 26° from b and the last perpendicular to the ab plane, 80° apart.", "Up to 8 eV, the mean ε₂, smoothed by 0.1 eV, has peaks of 17 at 1.9 eV, 3.8 at 3.2 eV and 5.1 at 4.5 eV.", "Light of 589 nm lies above the direct gap, so the index there is the real part of a complex one, which we haven't tested and which can change fast with the wavelength. The mean index doesn't rise from 656 nm to 486, where it is 4.00 and 1.79, so it has no Abbe number.", "The mean indices, the absorption, its onsets and the efficiency are from n and k averaged over the three principal polarisations, whose permittivities are the eigenvalues of the complex tensor. The electronic permittivity is the mean of those eigenvalues in the static limit, and so needn't be the mean index squared. At 589 nm the three polarisations have indices of 1.31, 1.84 and 2.94, and coefficients 4πk/λ of 27, 2.8 and 104 per μm. The principal polarisations aren't all linear here, so their indices differ from those of linear ones, which give the birefringence. The onsets that are given for single polarisations are for linear ones, which needn't be these. Where the polarisations differ much, a real film or powder can be far from their mean, depending on its grains' size and orientation. Strong transitions at lower photon energies push at least one polarisation's ε₁ near or below zero there. Local fields and those transitions' lifetimes would move and weaken that resonance, so the values at this wavelength are only rough.", "Sunlight (AM1.5G) offers 42.2 mA/cm² above the band gap of 1.15 eV, of which a film 500 nm thick on a mirror, with no reflection at its front, absorbs 33.0 by direct transitions. With only the radiative loss of a perfect absorber with that gap, a film's efficiency would be 26.0%. That is as uncertain as the absorption near the edge.", "The shift exceeds the gap that it corrects, so the strength of the absorption near the edge is uncertain. Where that absorption is strong, the index is uncertain too, even at long wavelengths. In a magnet one shift for all transitions is crude, and those within an ion's own shell, which colour many such crystals, are missing. Local fields would lower the index and the absorption most for light polarised perpendicular to its chains. If p, d or f levels of I form a band edge, spin–orbit coupling mixes them, which can brighten a weak or forbidden transition, though not one that parity forbids, and can shrink the spread between polarisations."]}, "run_times": {"this_property": ["HSE06 single point with band energies (20 atoms, 12 k-points, bands at 10 k-points, spin-polarised): 95 s on 32 vCPUs (Intel Xeon).", "r²SCAN+rVV10 single point with independent-particle optics (20 atoms, 72 k-points, 225 bands, k·p interpolation between the k-points, spin-polarised): 4.1 min on 16 vCPUs (Intel Xeon).", "r²SCAN+rVV10 single point with independent-particle optics (20 atoms, 72 k-points, 1 k-point for the optics, 33 empty bands, spin-polarised): 2.2 min on 16 vCPUs (Intel Xeon).", "Together these used 2.5 vCPU-hours."]}}